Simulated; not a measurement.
{"material": "amorphous Hf₅₂Zr₂₄Ta₁₅Al₉ oxide", "nominal_atomic_percent": {"Al": 2.97, "Hf": 17.16, "O": 67.0, "Ta": 4.95, "Zr": 7.92}, "how_its_cells_were_made": "The learned potential PET-MAD-S 1.6 cooled 6 melts of about 100 atoms (starting temperature 4400 to 4500 K) at 96 to 99 K/ps, with its pressure corrected to DFT's, to 45% of their starting temperature, and then to 300 K in a few ps. VASP, in r²SCAN+rVV10 without spin, then relaxed each glass's atoms and volume at 0 K. Springs kept the hot anions from pairing. So fast a quench leaves more disorder than a real glass has, and the composition may really crystallise or unmix.", "cell": "Number 3 of 6. One cell's values scatter about the glass's.", "atoms_in_the_cell": {"Al": 3, "Hf": 17, "O": 67, "Ta": 5, "Zr": 8}, "structure": {"method": "A learned potential's quench, last relaxed in r²SCAN+rVV10 by our DFT code.", "cubic_cell_side_angstrom": 10.809, "positions_angstrom": {"Al": [[9.82, 3.38, 9.58], [9.65, 8.09, 4.11], [10.44, 9.45, 1.56]], "Hf": [[5.94, 1.02, 8.89], [0.38, 6.53, 9.79], [0.28, 1.02, 0.04], [4.4, 8.68, 6.94], [7.16, 9.6, 2.47], [4.98, 3.59, 3.64], [3.39, 6.37, 9.81], [2.33, 0.83, 7.49], [5.79, 8.79, 9.84], [3.99, 3.47, 7.06], [5.01, 7.15, 1.91], [2.02, 8.69, 4.18], [8.19, 6.0, 0.05], [8.92, 9.4, 9.83], [2.53, 9.56, 10.13], [4.15, 0.8, 1.21], [5.45, 4.15, 0.05]], "O": [[3.93, 1.82, 8.56], [5.87, 2.87, 7.55], [0.42, 9.56, 10.79], [7.57, 7.71, 9.79], [6.38, 5.95, 0.83], [6.1, 8.71, 1.07], [0.38, 8.42, 2.75], [8.52, 7.49, 5.42], [8.56, 4.57, 1.58], [7.19, 10.36, 9.89], [0.71, 1.93, 3.99], [9.68, 5.1, 9.72], [10.03, 7.95, 8.92], [1.91, 0.72, 9.6], [5.12, 9.96, 5.48], [8.96, 1.05, 5.56], [3.57, 1.94, 3.0], [3.61, 7.87, 3.2], [5.72, 1.96, 4.51], [1.97, 2.96, 7.66], [0.43, 0.72, 7.0], [2.78, 7.91, 5.83], [1.78, 5.06, 9.46], [9.86, 0.35, 9.33], [0.57, 2.77, 9.78], [8.96, 9.62, 3.62], [9.63, 6.48, 3.28], [0.45, 4.47, 2.48], [10.32, 4.36, 5.09], [7.78, 1.53, 8.07], [10.6, 0.34, 1.93], [1.57, 2.35, 1.14], [3.95, 2.7, 0.37], [7.52, 4.64, 4.2], [0.12, 8.49, 5.34], [1.95, 7.74, 9.27], [3.55, 1.66, 5.98], [2.5, 4.98, 6.31], [4.21, 4.47, 9.07], [2.59, 10.49, 1.17], [3.95, 8.09, 0.11], [9.64, 3.26, 7.79], [7.81, 0.77, 2.42], [4.73, 7.44, 8.59], [6.67, 7.85, 3.39], [2.93, 9.79, 7.95], [1.7, 6.56, 0.74], [8.76, 9.25, 1.06], [2.98, 4.26, 3.62], [0.06, 6.12, 7.45], [8.92, 9.66, 7.43], [4.88, 4.43, 5.52], [7.21, 4.47, 9.69], [6.03, 3.44, 1.93], [7.42, 5.5, 6.78], [9.13, 2.69, 3.07], [2.64, 10.52, 4.39], [6.36, 2.08, 10.61], [4.05, 5.51, 0.73], [10.02, 6.85, 0.72], [1.62, 6.51, 3.83], [4.58, 10.6, 10.3], [5.12, 7.07, 5.86], [5.15, 5.74, 3.47], [5.24, 10.71, 2.72], [9.27, 2.3, 0.06], [5.63, 9.9, 8.04]], "Ta": [[9.35, 0.68, 7.37], [1.76, 2.92, 2.9], [0.62, 6.38, 2.22], [4.44, 0.54, 4.5], [9.21, 4.54, 3.5]], "Zr": [[7.56, 3.87, 7.74], [2.53, 3.07, 9.78], [7.79, 2.47, 1.37], [9.86, 7.81, 6.9], [6.75, 6.4, 4.99], [9.59, 0.86, 3.69], [3.48, 6.08, 4.84], [0.59, 4.36, 6.77]]}}, "density": {"method": "The volume that VASP's r²SCAN+rVV10 gave after the learned potential's quench.", "known_error": "It was 4% from the measured density (root mean square) in 45 oxide glasses and dense films.", "g_per_cm3": 7.65}, "thermal_conductivity": {"method": "Calculated by the harmonic theory of Allen and Feldman, in r²SCAN+rVV10 without spin, by our plane-wave PAW DFT code. That relaxed the cell's atoms again at its volume, to 0.003 eV/Å, and found its force constants by perturbation theory, at 500 eV and Γ. They were interpolated to 4×4×4 wavevectors, with the long-ranged forces of the Born charges. A mode's diffusivity sums its couplings to the others by the heat flux, and we gave that sum's delta function a Gaussian's standard deviation of 1.1 meV, which is four spacings of the lower half of the modes. The modes have Bose–Einstein statistics, and the structure is frozen at every temperature. Anharmonicity, the long free paths of sound waves, any electrons' heat and a film's interfaces are left out.", "known_error": "It usually reads low, and it failed its check on films. For about 55 bulk oxide glasses at room temperature, it gave a median 0.8 of the measured value, and 0.65 to 1.1 for eight in ten. About a quarter of those were measured as diffusivities, which we multiplied by our own heat capacities. For 19 oxide and nitride films the median was 0.8 too, but that range was 0.5 to 1.6, and it predicted the changes between one laboratory's films no better than assuming none. In–Zn and In–Ga–Zn oxides read 0.45 to 0.75, and no oxide of Hf or Zr could be checked. Other temperatures are nearly unchecked, and the cold values can be much lower still, as Si₃N₄'s was at 100 K.", "at_300_k_w_per_m_k": 0.83, "along_x_y_and_z_at_300_k_w_per_m_k": [0.84, 0.881, 0.768], "by_temperature_w_per_m_k": {"100 K": 0.403, "150 K": 0.565, "200 K": 0.683, "250 K": 0.768, "300 K": 0.83, "400 K": 0.907, "500 K": 0.95, "600 K": 0.976}}, "dielectric_response": {"method": "Perturbation theory in r²SCAN+rVV10 by our DFT code, on a shifted 2×2×2 mesh, with the ions' part from the harmonic modes at Γ. One soft mode can dominate that part in a cell.", "known_error": "These weren't themselves checked against measurements. In 356 oxide cells both constants were a median 2% above those of a method in VASP, whose static constant erred by about 25% against measured oxides. That one was 1.6 to 1.8 times too high for five of nine films with much La or Zr, and only 0.4 to 0.6 of the four highest measured constants, those of Nb₂O₅, SrTa₂O₆, LaLuO₃ and a bismuth borate.", "electronic_dielectric_constant": 4.3, "static_dielectric_constant": 18.9, "mean_born_charges_e": {"Al": 2.96, "Hf": 5.06, "O": -2.48, "Ta": 5.88, "Zr": 5.21}}, "run_times": ["r²SCAN+rVV10 relaxation, perturbation theory with a field and Allen–Feldman sums in our DFT code (100 atoms): 976 s on 16 vCPUs (AMD EPYC)."]}